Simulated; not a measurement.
{"formula": "MgBeSi2P4", "space_group": "I-4", "property": "point defect", "of": {"defect": "Li on Be's site"}, "method": {"name": "r²SCAN supercell at one k-point, searched from several starting structures in PBEsol, corrected for its size, and set against HSE06's band edges", "program": "VASP 6.6.1, with our DFT code for the band edges and the permittivity, and pydefect 0.10.1 for the correction", "known_error": "Twenty-four acceptors' levels were 0.26 eV from measured ones on average, and mostly too deep, and localised holes were up to 0.8 eV too deep; formation energies were 0.5 eV off for Schottky and Frenkel pairs, nearly all in halides, and a like calculation of neutral oxygen vacancies was 0.8 eV off."}, "notes": ["Charges from +1 to −1 were calculated, in a supercell of 48 atoms whose images lie 10.0 Å apart. There, at one mean-value k-point, away from Γ, VASP relaxed eight defect structures with PBEsol, and then, with r²SCAN, the best at each charge that the defect held. A relaxation stops, often at its first step in the second functional, once it is predicted to gain under 4 meV more in the first or 8 meV in the second, and that gain is counted. One that runs out of steps may have up to 50 meV left. The size correction (after Kumagai and Oba) uses a static permittivity of 10.1 to 10.4 by axis.", "The remaining notes are on the crystal's structure and ground state.", "The gap in r²SCAN is typically 20 to 30% too narrow, by our tests."], "caution": "Some of these results are doubtful; see the notes after them.", "structure": {"cell": {"a": 5.368, "c": 10.417}, "sites": [["Mg", "2a", 0, 0, 0], ["Be", "2c", 0, 0.5, 0.25], ["Si", "2b", 0, 0, 0.5], ["Si", "2d", 0, 0.5, 0.75], ["P", "8g", 0.2288, 0.2354, 0.3657]], "relaxed_in": "r²SCAN", "starting_structure": "a calculated one from the Open Quantum Materials Database"}, "values": {"host_band_gap_eV": 1.98, "stable_charges": [0, -1], "further_charges_may_be_stable": true, "transition_levels": [{"charges": "0/-1", "above_valence_band_eV": 0.21, "below_conduction_band_eV": 1.77}], "formation_energy_with_fermi_level_at_valence_band_top_eV": {"+1": 1.33, "0": 1.18, "-1": 1.39}, "formation_energy_with_fermi_level_in_mid_gap_eV": 0.4, "growth_for_these_energies": {"favours_the_defect": "most", "chemical_potentials_from_elements_at_0_K_eV": {"Li": -1.27, "Be": -1.22}, "in_equilibrium_with": ["the phases into which the crystal would decompose, in its place", "solid BeSiP₂ from the Materials Project", "solid SiP from the Materials Project", "solid Li₂SiP₂ from OQMD", "solid Li₃Si₃P₇ from OQMD"]}, "unpaired_electrons": {"0": 1, "-1": 0}}, "ground_state": {"method": "r²SCAN", "program": "our DFT code", "energy_above_hull_meV_per_atom": 54, "magnetic_order": "none"}, "notes_on_the_results": {"notes": ["Aligned by the mean electrostatic potential, HSE06's valence-band top lies 0.33 eV below r²SCAN's, and its conduction-band bottom 0.07 eV above r²SCAN's, whose gap is 1.58 eV with the supercell's settings. Unless it is said below, a deep level stays put while those edges move, so its depth changes by that edge's shift.", "At the level (0/−1) the hole is localised on a single P (one with 1 Li, 1 Mg and 2 Si neighbours), though it is at the point of spreading. Its energy is taken from the orbital that it empties, in the distorted cell with that orbital filled, since r²SCAN would spread it out, and moves with the valence-band top from r²SCAN to HSE06. In our tests holes that spread this far over their neighbours came out 0.2 to 0.3 eV too deep in a cell of the usual size. So this acceptor may really be shallow. It isn't known whether the defect can turn positive, since no starting structure put a second hole into the first one's distortion.", "At a charge of −1, it has 4 P at 2.39 Å, where Be had 4 P at 2.23 Å. At a charge of 0 the defect has the localised hole. 45% of its orbital is on one P, with 14% in all on two more P nearby. The first P's 2 bonds to Si, of 2.21 Å, lengthen by 0.11 Å, its bond to Li, of 2.39 Å, lengthens by 0.19 Å, and its bond to Mg, of 2.44 Å, lengthens by 0.23 Å.", "These energies put the crystal 54 meV per atom above its competing phases of other formulas, so it is taken as level with them, which narrows the chemical potentials' range or fixes them.", "The following capture's numbers are only for information, and aren't settled, since the carrier is loosely trapped, and in GaN such a one's emission came out 0.8 eV too low. At a charge of 0 the defect can capture an electron from the conduction-band bottom, which frees 1.77 eV. The atoms then move, by 1.8 amu^½ Å in mass-weighted distance, and give 0.63 eV to phonons, so the emission peaks at 1.14 eV. Of that relaxation, 0.07 eV is the correction for the cell's size, mostly for the ions' polarisation beyond it. The motion and its forces are only those within the cell. By the forces that set off that motion, the phonons' mean energy is 45 meV, and so the Huang–Rhys factor is 14. That makes the band 0.40 eV wide at half its height in the cold, and 0.47 eV at 300 K. The two states' parabolas cross 0.52 eV up, which is the classical barrier to capture without light. Any error in HSE06's gap passes into these energies.", "With the Fermi level less than 0.59 eV below the conduction-band bottom its energy is below zero, so it would form until it had pushed the Fermi level back. No growth is in equilibrium with so unstable a crystal. Its own atoms' chemical potentials are on average 0.05 eV higher than those that are used, and one element's may be many times that, which would shift the formation energies, but not the levels.", "At a charge of +1, where it isn't stable, the last carriers may be the band's own, which only so small a cell holds near the defect. Only the nearest neighbours are listed, so longer bonds may be left out."]}, "run_times": {"this_property": ["Our DFT code, r²SCAN single point (8 atoms, 75 k-points): 4 s on 4 vCPUs (Intel Xeon 6975P-C).", "Our DFT code, HSE06 single point with band energies (8 atoms, 75 k-points, bands at 4 k-points): 44 s on 16 vCPUs (Intel Xeon).", "Our DFT code, r²SCAN single point with band energies (8 atoms, 128 k-points, bands at 4 k-points): 4 s on 4 vCPUs (AMD EPYC 9R45).", "Our DFT code, r²SCAN DFPT Γ-point phonons, permittivity and Born charges with their ground state (8 atoms, 5×5×5 k-mesh, further k-points of its own for the field's response): 52 s on 4 vCPUs (Intel Xeon 6975P-C).", "pydefect, finite-size charge corrections, 14 runs: 2 to 4 s each on 4 vCPUs (AMD EPYC), summing to 40 s.", "Its runs, timed or not, include those on the perfect crystal, and any on an element, but not those behind its hull of competing phases."]}}